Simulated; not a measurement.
{"series": "He in amorphous films", "what_changes": "the film", "about": "These values are gathered from the members' own records, and the series may have further members that aren't given here. A pair of members is compared in the methods that have both. The methods disagree on it if two put it in opposite orders, each by more than any stated margin, and it's otherwise too close to tell if one is within that margin. Signs are counted likewise. A percentage is null where the mean size is within the margin. Agreement between methods doesn't show that they're right.", "quantities": [{"quantity": "the energy of solution at the lowest site, above the free gas, in eV", "methods_and_checks": ["Plane-wave PAW DFT in VASP 6.6.1, at Γ, as medians over up to five periodic amorphous cells of about 100 to 150 atoms, each with one whole, neutral molecule or atom of the gas. The cells were quenched by a learned potential, or built by bond switching with an assumed chemistry, and then relaxed by DFT. A learned potential proposed the sites and paths, with N₂ standing in for O₂ and NO, and r²SCAN+rVV10 converged those that decide. The other methods are single points at its structures, and r²SCAN alone lacks long-range dispersion. There is no zero-point or thermal term. Only the whole gas is followed. One that reacts with a film may be held more tightly, or pass through in another form, which these values leave out. r²SCAN+rVV10's medians, with zero-point energy, were compared with measurements by marks that were set beforehand. For He, Ne, H₂, O₂, Ar and N₂ in plain, melt-quenched amorphous SiO₂ they're 0.07 eV from silica glass's heats of solution on average, and five bind too strongly. That passes the mark of 0.1 eV, but is 64% of their mean size, so it shows little more than that they're small. SiO₂ of ordinary density that was built by bond switching does the same. No other member was checked."], "members": [{"member": "amorphous AlN", "note": "In 5 of 5 cells, r²SCAN+rVV10 gives 0.59, 0.25, 0.39, 0.55 and 0.65.", "PBE0-D3(BJ)": 0.5, "r²SCAN": 0.6}, {"member": "amorphous Al₂O₃", "note": "In 5 of 5 cells, r²SCAN+rVV10 gives 0.11, 0.23, 0.09, 0.05 and 0.14.", "r²SCAN+rVV10": 0.11, "rev-vdW-DF2": 0.16, "PBE0-D3(BJ)": 0.12, "r²SCAN": 0.17}, {"member": "amorphous Al₂SiO₅", "note": "In 5 of 5 cells, r²SCAN+rVV10 gives 0.05, -0.01, -0.04, 0.02 and 0.05. Doubts: the film settled round the gas.", "r²SCAN+rVV10": 0.02, "rev-vdW-DF2": 0.04, "PBE0-D3(BJ)": 0.02, "r²SCAN": 0.07}, {"member": "amorphous Al₃O₃N", "note": "In 5 of 5 cells, r²SCAN+rVV10 gives 0.34, 0.47, 0.33, 0.34 and 0.10.", "r²SCAN+rVV10": 0.34, "rev-vdW-DF2": 0.4, "PBE0-D3(BJ)": 0.32, "r²SCAN": 0.39}, {"member": "amorphous As₂Se₃", "note": "In 5 of 5 cells, r²SCAN+rVV10 gives 0.03, 0.02, 0.04, -0.01 and -0.01.", "r²SCAN+rVV10": 0.02, "rev-vdW-DF2": 0.02, "PBE0-D3(BJ)": 0.0, "r²SCAN": 0.06}, {"member": "amorphous CaMgSi₂O₆", "note": "In 5 of 5 cells, r²SCAN+rVV10 gives 0.08, 0.10, 0.04, 0.01 and -0.05.", "r²SCAN+rVV10": 0.04, "rev-vdW-DF2": 0.07, "PBE0-D3(BJ)": 0.05, "r²SCAN": 0.09}, {"member": "amorphous Ga₂O₃", "note": "In 5 of 5 cells, r²SCAN+rVV10 gives 0.00, 0.08, 0.22, 0.10 and 0.20.", "r²SCAN+rVV10": 0.1, "rev-vdW-DF2": 0.16, "PBE0-D3(BJ)": 0.11, "r²SCAN": 0.17}, {"member": "amorphous GeO₂", "note": "In 5 of 5 cells, r²SCAN+rVV10 gives -0.04, -0.03, -0.04, -0.04 and -0.05.", "r²SCAN+rVV10": -0.04, "rev-vdW-DF2": -0.05, "PBE0-D3(BJ)": -0.04, "r²SCAN": 0.0}, {"member": "amorphous GeSe", "note": "In 5 of 5 cells, r²SCAN+rVV10 gives -0.03, 0.07, -0.02, 0.19 and 0.06.", "r²SCAN+rVV10": 0.06, "rev-vdW-DF2": 0.07, "PBE0-D3(BJ)": 0.05, "r²SCAN": 0.11}, {"member": "amorphous GeSe₂", "note": "In 5 of 5 cells, r²SCAN+rVV10 gives -0.02, -0.03, -0.03, -0.02 and -0.02.", "r²SCAN+rVV10": -0.02, "rev-vdW-DF2": -0.03, "PBE0-D3(BJ)": -0.03, "r²SCAN": 0.02}, {"member": "amorphous GeS₂", "note": "In 5 of 5 cells, r²SCAN+rVV10 gives -0.02, -0.02, 0.00, -0.03 and -0.03.", "r²SCAN+rVV10": -0.02, "rev-vdW-DF2": -0.04, "PBE0-D3(BJ)": -0.04, "r²SCAN": 0.01}, {"member": "amorphous HfAl₂O₅", "note": "In 5 of 5 cells, r²SCAN+rVV10 gives 0.39, 0.27, 0.26, 0.29 and 0.14.", "r²SCAN+rVV10": 0.27, "rev-vdW-DF2": 0.34, "PBE0-D3(BJ)": 0.27, "r²SCAN": 0.33}, {"member": "amorphous HfO₂", "note": "In 5 of 5 cells, r²SCAN+rVV10 gives 0.39, 0.59, 0.07, 0.19 and 0.21.", "r²SCAN+rVV10": 0.21, "rev-vdW-DF2": 0.27, "PBE0-D3(BJ)": 0.21, "r²SCAN": 0.28}, {"member": "amorphous HfSiO₄", "note": "In 5 of 5 cells, r²SCAN+rVV10 gives -0.03, -0.03, -0.05, -0.05 and -0.05.", "r²SCAN+rVV10": -0.05, "rev-vdW-DF2": -0.06, "PBE0-D3(BJ)": -0.06, "r²SCAN": -0.01}, {"member": "amorphous Hf₂Si₂O₅N₂", "note": "In 5 of 5 cells, r²SCAN+rVV10 gives 0.06, -0.05, 0.02, -0.01 and -0.03. Doubts: a relaxation is unfinished.", "r²SCAN+rVV10": -0.01, "rev-vdW-DF2": 0.0, "PBE0-D3(BJ)": -0.02, "r²SCAN": 0.04}, {"member": "amorphous InGaZnO₄", "note": "In 5 of 5 cells, r²SCAN+rVV10 gives 0.41, 0.34, 0.07, 0.24 and 0.19.", "r²SCAN+rVV10": 0.24, "rev-vdW-DF2": 0.26, "PBE0-D3(BJ)": 0.32, "r²SCAN": 0.32}, {"member": "amorphous In₂O₃", "note": "In 5 of 5 cells, r²SCAN+rVV10 gives 0.45, 0.48, 0.45, 0.07 and 0.19.", "r²SCAN+rVV10": 0.45, "PBE0-D3(BJ)": 0.44}, {"member": "amorphous LaAlO₃", "note": "In 5 of 5 cells, r²SCAN+rVV10 gives 0.16, 0.21, 0.20, 0.12 and 0.17. Doubts: a relaxation failed.", "r²SCAN+rVV10": 0.17, "rev-vdW-DF2": 0.22, "PBE0-D3(BJ)": 0.17, "r²SCAN": 0.23}, {"member": "amorphous La₂Hf₂O₇", "note": "In 2 of 5 cells, r²SCAN+rVV10 gives 0.24 and 0.11. Doubts: a relaxation failed.", "r²SCAN+rVV10": 0.17, "rev-vdW-DF2": 0.22, "PBE0-D3(BJ)": 0.18, "r²SCAN": 0.24}, {"member": "amorphous La₂O₃", "note": "In 5 of 5 cells, r²SCAN+rVV10 gives 0.17, 0.21, 0.09, 0.12 and 0.04. Doubts: the film settled round the gas; a relaxation is unfinished.", "r²SCAN+rVV10": 0.12, "rev-vdW-DF2": 0.15, "PBE0-D3(BJ)": 0.11, "r²SCAN": 0.17}, {"member": "amorphous La₂Si₂O₇", "note": "In 5 of 5 cells, r²SCAN+rVV10 gives 0.05, 0.02, -0.05, -0.01 and 0.12.", "r²SCAN+rVV10": 0.02, "rev-vdW-DF2": 0.05, "PBE0-D3(BJ)": 0.03, "r²SCAN": 0.08}, {"member": "amorphous MgAl₂O₄", "note": "In 5 of 5 cells, r²SCAN+rVV10 gives 0.23, 0.03, 0.27, 0.18 and 0.05.", "r²SCAN+rVV10": 0.18, "rev-vdW-DF2": 0.22, "PBE0-D3(BJ)": 0.18, "r²SCAN": 0.23}, {"member": "amorphous MgSiO₃", "note": "In 5 of 5 cells, r²SCAN+rVV10 gives 0.03, -0.03, 0.09, -0.03 and 0.01.", "r²SCAN+rVV10": 0.01, "rev-vdW-DF2": 0.04, "PBE0-D3(BJ)": 0.02, "r²SCAN": 0.07}, {"member": "amorphous Na₂Si₂O₅", "note": "In 5 of 5 cells, r²SCAN+rVV10 gives 0.02, -0.02, -0.02, -0.03 and -0.03.", "r²SCAN+rVV10": -0.02, "rev-vdW-DF2": -0.01, "PBE0-D3(BJ)": -0.02, "r²SCAN": 0.02}, {"member": "amorphous Nb₂O₅", "note": "In 5 of 5 cells, r²SCAN+rVV10 gives -0.04, 0.00, -0.03, -0.04 and -0.05.", "r²SCAN+rVV10": -0.04, "rev-vdW-DF2": -0.03, "PBE0-D3(BJ)": -0.04, "r²SCAN": 0.02}, {"member": "amorphous Sc₂O₃", "note": "In 5 of 5 cells, r²SCAN+rVV10 gives 0.61, 0.46, 0.23, 0.26 and 0.53.", "r²SCAN+rVV10": 0.46}, {"member": "amorphous SiBCN with 8% H", "note": "In 5 of 5 cells, r²SCAN+rVV10 gives -0.05, -0.05, -0.04, -0.05 and -0.04.", "r²SCAN+rVV10": -0.05, "rev-vdW-DF2": -0.06, "PBE0-D3(BJ)": -0.05, "r²SCAN": 0.0}, {"member": "amorphous SiOCN with 11% H", "note": "In 5 of 5 cells, r²SCAN+rVV10 gives -0.04, -0.04, -0.04, -0.04 and -0.04.", "r²SCAN+rVV10": -0.04, "rev-vdW-DF2": -0.06, "PBE0-D3(BJ)": -0.05, "r²SCAN": -0.01}, {"member": "amorphous SiO₂", "note": "In 5 of 5 cells, r²SCAN+rVV10 gives -0.04, -0.04, -0.04, -0.04 and -0.04.", "r²SCAN+rVV10": -0.04, "rev-vdW-DF2": -0.05, "PBE0-D3(BJ)": -0.05, "r²SCAN": -0.01}, {"member": "amorphous SiO₂ of low density", "note": "In 5 of 5 cells, r²SCAN+rVV10 gives -0.04, -0.03, -0.03, -0.04 and -0.04.", "r²SCAN+rVV10": -0.04, "rev-vdW-DF2": -0.05, "PBE0-D3(BJ)": -0.05, "r²SCAN": -0.01}, {"member": "amorphous SiO₂ of ordinary density, built by bond switching", "note": "In 5 of 5 cells, r²SCAN+rVV10 gives -0.04, -0.04, -0.04, -0.05 and -0.04.", "r²SCAN+rVV10": -0.04, "rev-vdW-DF2": -0.05, "PBE0-D3(BJ)": -0.05, "r²SCAN": -0.01}, {"member": "amorphous SiO₂ with one OH group to six Si", "note": "In 5 of 5 cells, r²SCAN+rVV10 gives -0.05, -0.04, -0.04, -0.04 and -0.05.", "r²SCAN+rVV10": -0.04, "rev-vdW-DF2": -0.06, "PBE0-D3(BJ)": -0.05, "r²SCAN": 0.0}, {"member": "amorphous SiOₓ with x = 1.5", "note": "In 5 of 5 cells, r²SCAN+rVV10 gives -0.05, -0.05, -0.05, -0.05 and -0.04.", "r²SCAN+rVV10": -0.05, "rev-vdW-DF2": -0.05, "PBE0-D3(BJ)": -0.05, "r²SCAN": 0.0}, {"member": "amorphous SiOₓ with x = 1.75", "note": "In 5 of 5 cells, r²SCAN+rVV10 gives -0.05, -0.05, -0.04, -0.04 and -0.04. Doubts: a relaxation is unfinished.", "r²SCAN+rVV10": -0.04, "rev-vdW-DF2": -0.06, "PBE0-D3(BJ)": -0.06, "r²SCAN": -0.01}, {"member": "amorphous Si₂N₂O", "note": "In 5 of 5 cells, r²SCAN+rVV10 gives -0.03, 0.02, 0.01, 0.08 and -0.06.", "r²SCAN+rVV10": 0.01, "rev-vdW-DF2": 0.01, "PBE0-D3(BJ)": 0.0, "r²SCAN": 0.06}, {"member": "amorphous Si₃N₄", "note": "In 5 of 5 cells, r²SCAN+rVV10 gives 0.06, 0.28, 0.11, 0.08 and 0.18.", "r²SCAN+rVV10": 0.11, "rev-vdW-DF2": 0.14, "PBE0-D3(BJ)": 0.1, "r²SCAN": 0.17}, {"member": "amorphous Si₄O₅N₂", "note": "In 5 of 5 cells, r²SCAN+rVV10 gives -0.04, -0.04, -0.04, -0.03 and -0.04.", "r²SCAN+rVV10": -0.04, "rev-vdW-DF2": -0.05, "PBE0-D3(BJ)": -0.04, "r²SCAN": 0.01}, {"member": "amorphous SnO₂", "note": "In 5 of 5 cells, r²SCAN+rVV10 gives 0.35, 0.43, 0.11, 0.27 and -0.02.", "r²SCAN+rVV10": 0.27, "rev-vdW-DF2": 0.33, "PBE0-D3(BJ)": 0.25, "r²SCAN": 0.34}, {"member": "amorphous Ta₂O₅", "note": "In 5 of 5 cells, r²SCAN+rVV10 gives -0.02, 0.04, 0.00, -0.03 and -0.06.", "r²SCAN+rVV10": -0.02, "rev-vdW-DF2": -0.01, "PBE0-D3(BJ)": -0.01, "r²SCAN": 0.04}, {"member": "amorphous Ta₃N₅", "note": "In 5 of 5 cells, r²SCAN+rVV10 gives 0.23, 0.12, 0.26, 0.30 and -0.01. Doubts: the film settled round the gas.", "r²SCAN+rVV10": 0.23, "rev-vdW-DF2": 0.26, "PBE0-D3(BJ)": 0.19, "r²SCAN": 0.29}, {"member": "amorphous TiO₂", "note": "In 5 of 5 cells, r²SCAN+rVV10 gives 0.08, 0.02, 0.13, 0.12 and 0.15.", "r²SCAN+rVV10": 0.12, "rev-vdW-DF2": 0.16, "PBE0-D3(BJ)": 0.12, "r²SCAN": 0.19}, {"member": "amorphous TiSi₂O₆", "note": "In 5 of 5 cells, r²SCAN+rVV10 gives -0.05, -0.04, -0.04, -0.05 and -0.04. Doubts: the film settled round the gas.", "r²SCAN+rVV10": -0.04, "rev-vdW-DF2": -0.05, "PBE0-D3(BJ)": -0.06, "r²SCAN": 0.0}, {"member": "amorphous WO₃", "note": "In 3 of 3 cells, r²SCAN+rVV10 gives -0.03, -0.01 and -0.02. Doubts: the film settled round the gas.", "r²SCAN+rVV10": -0.02, "rev-vdW-DF2": -0.03, "PBE0-D3(BJ)": -0.04, "r²SCAN": 0.0}, {"member": "amorphous Y₂O₃", "note": "In 5 of 5 cells, r²SCAN+rVV10 gives 0.39, 0.24, 0.27, 0.14 and 0.15. Doubts: the film settled round the gas.", "r²SCAN+rVV10": 0.24, "rev-vdW-DF2": 0.28, "PBE0-D3(BJ)": 0.21, "r²SCAN": 0.3}, {"member": "amorphous Y₂Si₂O₇", "note": "In 5 of 5 cells, r²SCAN+rVV10 gives 0.02, 0.04, 0.03, 0.04 and 0.05.", "r²SCAN+rVV10": 0.04, "rev-vdW-DF2": 0.07, "PBE0-D3(BJ)": 0.04, "r²SCAN": 0.1}, {"member": "amorphous ZrO₂", "note": "In 5 of 5 cells, r²SCAN+rVV10 gives 0.33, 0.20, 0.18, 0.16 and 0.16.", "r²SCAN+rVV10": 0.18, "rev-vdW-DF2": 0.23, "PBE0-D3(BJ)": 0.18, "r²SCAN": 0.24}, {"member": "amorphous ZrSiO₄", "note": "In 5 of 5 cells, r²SCAN+rVV10 gives 0.00, -0.04, 0.03, -0.04 and 0.02.", "r²SCAN+rVV10": 0.0, "rev-vdW-DF2": 0.02, "PBE0-D3(BJ)": 0.0, "r²SCAN": 0.06}, {"member": "amorphous Zr₂Al₂O₇", "note": "In 5 of 5 cells, r²SCAN+rVV10 gives 0.50, 0.48, 0.11, 0.16 and 0.21.", "r²SCAN+rVV10": 0.21, "rev-vdW-DF2": 0.25, "PBE0-D3(BJ)": 0.19, "r²SCAN": 0.27}, {"member": "amorphous silicon oxycarbide with 9% C and no H", "note": "In 5 of 5 cells, r²SCAN+rVV10 gives -0.05, -0.04, -0.04, -0.04 and -0.04.", "r²SCAN+rVV10": -0.04, "rev-vdW-DF2": -0.05, "PBE0-D3(BJ)": -0.05, "r²SCAN": 0.0}, {"member": "amorphous sp²-bonded BN", "note": "In 5 of 5 cells, r²SCAN+rVV10 gives -0.06, -0.02, -0.05, -0.06 and -0.04.", "r²SCAN+rVV10": -0.05, "rev-vdW-DF2": -0.06, "PBE0-D3(BJ)": -0.05, "r²SCAN": 0.0}, {"member": "borophosphosilicate glass with three B and two P to 14 Si", "note": "In 5 of 5 cells, r²SCAN+rVV10 gives -0.04, -0.04, -0.06, -0.04 and -0.05.", "r²SCAN+rVV10": -0.04, "rev-vdW-DF2": -0.06, "PBE0-D3(BJ)": -0.05, "r²SCAN": 0.0}, {"member": "borosilicate glass with four B to 15 Si", "note": "In 5 of 5 cells, r²SCAN+rVV10 gives -0.04, -0.04, -0.04, -0.04 and -0.05.", "r²SCAN+rVV10": -0.04, "rev-vdW-DF2": -0.06, "PBE0-D3(BJ)": -0.05, "r²SCAN": -0.01}, {"member": "densified amorphous SiO₂", "note": "In 5 of 5 cells, r²SCAN+rVV10 gives 0.00, -0.05, -0.03, -0.05 and -0.03.", "r²SCAN+rVV10": -0.03, "rev-vdW-DF2": -0.04, "PBE0-D3(BJ)": -0.03, "r²SCAN": 0.02}, {"member": "fluorosilicate glass (SiOF) with 7% F", "note": "In 5 of 5 cells, r²SCAN+rVV10 gives -0.05, -0.04, -0.04, -0.04 and -0.04.", "r²SCAN+rVV10": -0.04, "rev-vdW-DF2": -0.06, "PBE0-D3(BJ)": -0.05, "r²SCAN": -0.01}, {"member": "hydrogenated amorphous carbon (a-C:H) with 36% H", "note": "In 5 of 5 cells, r²SCAN+rVV10 gives -0.02, -0.04, -0.04, 0.00 and -0.05.", "r²SCAN+rVV10": -0.04, "rev-vdW-DF2": -0.06, "PBE0-D3(BJ)": -0.04, "r²SCAN": 0.0}, {"member": "hydrogenated amorphous silicon carbide (SiC:H) with 42% H", "note": "In 5 of 5 cells, r²SCAN+rVV10 gives -0.02, 0.03, -0.02, -0.04 and 0.00.", "r²SCAN+rVV10": -0.02, "rev-vdW-DF2": -0.02, "PBE0-D3(BJ)": -0.02, "r²SCAN": 0.04}, {"member": "hydrogenated amorphous silicon carbonitride (SiCN:H) with 21% H", "note": "In 5 of 5 cells, r²SCAN+rVV10 gives -0.02, -0.01, -0.05, -0.03 and -0.02.", "r²SCAN+rVV10": -0.02, "rev-vdW-DF2": -0.03, "PBE0-D3(BJ)": -0.03, "r²SCAN": 0.02}, {"member": "hydrogenated amorphous silicon carbonitride (SiCN:H) with 39% H", "note": "In 5 of 5 cells, r²SCAN+rVV10 gives -0.03, -0.03, -0.03, -0.02 and -0.03.", "r²SCAN+rVV10": -0.03, "rev-vdW-DF2": -0.05, "PBE0-D3(BJ)": -0.04, "r²SCAN": 0.0}, {"member": "hydrogenated amorphous silicon nitride (SiN:H) with 20% H", "note": "In 5 of 5 cells, r²SCAN+rVV10 gives 0.02, 0.05, 0.07, -0.04 and -0.04.", "r²SCAN+rVV10": 0.02, "rev-vdW-DF2": 0.02, "PBE0-D3(BJ)": 0.01, "r²SCAN": 0.07}, {"member": "organosilicate glass (SiCOH) with CH₂ as a quarter of its bridges", "note": "In 5 of 5 cells, r²SCAN+rVV10 gives -0.03, -0.03, -0.03, -0.03 and -0.04.", "r²SCAN+rVV10": -0.03, "rev-vdW-DF2": -0.04, "PBE0-D3(BJ)": -0.04, "r²SCAN": 0.0}, {"member": "organosilicate glass (SiCOH) with one methyl group to each Si", "note": "In 5 of 5 cells, r²SCAN+rVV10 gives -0.03, -0.02, -0.03, -0.03 and -0.02.", "r²SCAN+rVV10": -0.03, "rev-vdW-DF2": -0.04, "PBE0-D3(BJ)": -0.04, "r²SCAN": 0.01}, {"member": "organosilicate glass (SiCOH) with one methyl group to three Si", "note": "In 5 of 5 cells, r²SCAN+rVV10 gives -0.03, -0.03, -0.03, -0.04 and -0.03.", "r²SCAN+rVV10": -0.03, "rev-vdW-DF2": -0.05, "PBE0-D3(BJ)": -0.05, "r²SCAN": 0.0}, {"member": "organosilicate glass (SiCOH) with two methyl groups to three Si", "note": "In 5 of 5 cells, r²SCAN+rVV10 gives -0.03, -0.04, -0.04, -0.02 and -0.04.", "r²SCAN+rVV10": -0.04, "rev-vdW-DF2": -0.05, "PBE0-D3(BJ)": -0.05, "r²SCAN": 0.0}, {"member": "phosphosilicate glass with one P to eight Si", "note": "In 5 of 5 cells, r²SCAN+rVV10 gives -0.04, -0.04, -0.05, -0.04 and -0.05.", "r²SCAN+rVV10": -0.04, "rev-vdW-DF2": -0.06, "PBE0-D3(BJ)": -0.05, "r²SCAN": 0.0}, {"member": "porous organosilicate glass (SiCOH) with two methyl groups to three Si", "note": "In 5 of 5 cells, r²SCAN+rVV10 gives -0.03, -0.02, -0.03, -0.02 and -0.03.", "r²SCAN+rVV10": -0.03, "rev-vdW-DF2": -0.04, "PBE0-D3(BJ)": -0.04, "r²SCAN": 0.0}, {"member": "silicon-rich hydrogenated amorphous silicon nitride (SiN:H) with 13% H", "note": "In 5 of 5 cells, r²SCAN+rVV10 gives -0.04, 0.00, -0.02, 0.05 and -0.03.", "r²SCAN+rVV10": -0.02, "rev-vdW-DF2": -0.03, "PBE0-D3(BJ)": -0.03, "r²SCAN": 0.03}]}, {"quantity": "the barrier to permeation, which is the highest energy on the lowest endless path minus the free gas's, in eV", "methods_and_checks": ["Plane-wave PAW DFT in VASP 6.6.1, at Γ, as medians over up to five periodic amorphous cells of about 100 to 150 atoms, each with one whole, neutral molecule or atom of the gas. The cells were quenched by a learned potential, or built by bond switching with an assumed chemistry, and then relaxed by DFT. A learned potential proposed the sites and paths, with N₂ standing in for O₂ and NO, and r²SCAN+rVV10 converged those that decide. The other methods are single points at its structures, and r²SCAN alone lacks long-range dispersion. There is no zero-point or thermal term. Only the whole gas is followed. One that reacts with a film may be held more tightly, or pass through in another form, which these values leave out. r²SCAN+rVV10's medians, with zero-point energy, were compared with measurements by marks that were set beforehand. Plain, melt-quenched amorphous SiO₂ passes, against silica glass. For He, Ne, H₂, O₂, Ar and N₂ the barriers to diffusion are off by 0.11 eV (14%) on average, and the permeabilities, at 200 to 1,000 °C, by a factor of 5. With Kr too, the permeabilities' activation energies are off by 0.16 eV (19%). Ar's barriers are too high, and O₂'s and N₂'s too low. SiO₂ of ordinary density that was built by bond switching is too open: its permeabilities are about 30 times too high, and their activation energies just miss their mark of 25%. A looser set of four barriers to diffusion, whose real films may differ from these cells, is off by 44%, and misses its mark of 35%. He's in amorphous ZrSiO₄ is within 1%, and water's is too low by under 10% in SiO₂ and by about a quarter in porous SiCOH, but H₂'s in hydrogenated carbon is six times too high. Against membranes that probably have pores or defects, with no mark, the activation energies of He and H₂ in SiC:H are six to eight times too high, and in the most methylated SiCOH, He's is about 20% too high and CO₂'s a third of the measured one. So a deposited film may pass a gas far more easily than these cells do. No other member was checked."], "members": [{"member": "amorphous AlN", "note": "In 5 of 5 cells, r²SCAN+rVV10 gives 2.18, 2.67, 2.64, 2.40 and 2.44. Doubts: the film settled round the gas.", "r²SCAN+rVV10": 2.44, "rev-vdW-DF2": 2.47, "PBE0-D3(BJ)": 2.34, "r²SCAN": 2.49}, {"member": "amorphous Al₂O₃", "note": "In 5 of 5 cells, r²SCAN+rVV10 gives 1.94, 1.40, 1.36, 1.99 and 1.54.", "r²SCAN+rVV10": 1.54, "rev-vdW-DF2": 1.61, "PBE0-D3(BJ)": 1.51, "r²SCAN": 1.6}, {"member": "amorphous Al₂SiO₅", "note": "In 5 of 5 cells, r²SCAN+rVV10 gives 0.92, 0.94, 0.84, 0.70 and 1.07. Doubts: the film settled round the gas.", "r²SCAN+rVV10": 0.92, "rev-vdW-DF2": 0.99, "PBE0-D3(BJ)": 0.92}, {"member": "amorphous Al₃O₃N", "note": "In 5 of 5 cells, r²SCAN+rVV10 gives 2.20, 1.45, 1.88, 1.93 and 1.73.", "r²SCAN+rVV10": 1.88, "rev-vdW-DF2": 1.92, "PBE0-D3(BJ)": 1.83, "r²SCAN": 1.93}, {"member": "amorphous As₂Se₃", "note": "In 5 of 5 cells, r²SCAN+rVV10 gives 0.51, 0.55, 0.48, 0.43 and 0.33. Doubts: a lower path may have been missed.", "PBE0-D3(BJ)": 0.42}, {"member": "amorphous CaMgSi₂O₆", "note": "Doubts: a relaxation failed; a cell's highest top wasn't reached.", "r²SCAN+rVV10": 0.87, "rev-vdW-DF2": 0.88, "PBE0-D3(BJ)": 0.86, "r²SCAN": 0.92}, {"member": "amorphous Ga₂O₃", "rev-vdW-DF2": 1.46, "PBE0-D3(BJ)": 1.46, "r²SCAN": 1.46}, {"member": "amorphous GeO₂", "note": "In 5 of 5 cells, r²SCAN+rVV10 gives 0.16, 0.12, 0.42, 0.17 and 0.42.", "r²SCAN+rVV10": 0.17, "rev-vdW-DF2": 0.23, "PBE0-D3(BJ)": 0.2, "r²SCAN": 0.22}, {"member": "amorphous GeSe", "note": "In 5 of 5 cells, r²SCAN+rVV10 gives 0.30, 0.74, 0.58, 0.70 and 0.64.", "rev-vdW-DF2": 0.68, "r²SCAN": 0.69}, {"member": "amorphous GeSe₂", "note": "In 5 of 5 cells, r²SCAN+rVV10 gives 0.40, 0.28, 0.24, 0.32 and 0.21.", "r²SCAN+rVV10": 0.28, "rev-vdW-DF2": 0.31, "PBE0-D3(BJ)": 0.25, "r²SCAN": 0.32}, {"member": "amorphous GeS₂", "note": "In 5 of 5 cells, r²SCAN+rVV10 gives 0.27, 0.26, 0.21, 0.33 and 0.14. Doubts: a lower path may have been missed.", "r²SCAN+rVV10": 0.26, "rev-vdW-DF2": 0.25, "PBE0-D3(BJ)": 0.24, "r²SCAN": 0.29}, {"member": "amorphous HfAl₂O₅", "r²SCAN+rVV10": 1.61, "rev-vdW-DF2": 1.69, "PBE0-D3(BJ)": 1.57, "r²SCAN": 1.67}, {"member": "amorphous HfO₂", "r²SCAN+rVV10": 1.97, "rev-vdW-DF2": 2.14, "PBE0-D3(BJ)": 1.85, "r²SCAN": 2.01}, {"member": "amorphous HfSiO₄", "note": "In 5 of 5 cells, r²SCAN+rVV10 gives 0.50, 0.47, 0.71, 0.23 and 0.29.", "r²SCAN+rVV10": 0.47, "PBE0-D3(BJ)": 0.5}, {"member": "amorphous Hf₂Si₂O₅N₂", "note": "In 5 of 5 cells, r²SCAN+rVV10 gives 1.64, 1.36, 0.56, 0.85 and 0.60. Doubts: a relaxation is unfinished.", "r²SCAN+rVV10": 0.85, "rev-vdW-DF2": 0.92, "PBE0-D3(BJ)": 0.81, "r²SCAN": 0.9}, {"member": "amorphous InGaZnO₄", "note": "Doubts: a relaxation failed.", "r²SCAN+rVV10": 1.58, "rev-vdW-DF2": 1.75, "PBE0-D3(BJ)": 1.49, "r²SCAN": 1.63}, {"member": "amorphous In₂O₃", "note": "Doubts: a lower path may have been missed.", "r²SCAN+rVV10": 1.8, "rev-vdW-DF2": 1.91, "PBE0-D3(BJ)": 1.79, "r²SCAN": 1.86}, {"member": "amorphous LaAlO₃", "note": "In 5 of 5 cells, r²SCAN+rVV10 gives 1.25, 1.20, 1.08, 1.00 and 1.41. Doubts: a relaxation failed.", "r²SCAN+rVV10": 1.2, "PBE0-D3(BJ)": 1.18, "r²SCAN": 1.26}, {"member": "amorphous La₂Hf₂O₇", "note": "In 2 of 5 cells, r²SCAN+rVV10 gives 1.63 and 1.23. Doubts: a relaxation failed.", "r²SCAN+rVV10": 1.43, "rev-vdW-DF2": 1.49, "PBE0-D3(BJ)": 1.4, "r²SCAN": 1.49}, {"member": "amorphous La₂O₃", "note": "Doubts: the film settled round the gas; a relaxation is unfinished.", "r²SCAN+rVV10": 1.07, "rev-vdW-DF2": 1.12, "r²SCAN": 1.12}, {"member": "amorphous La₂Si₂O₇", "r²SCAN+rVV10": 0.91, "rev-vdW-DF2": 0.99, "PBE0-D3(BJ)": 0.96, "r²SCAN": 0.96}, {"member": "amorphous MgAl₂O₄", "note": "In 5 of 5 cells, r²SCAN+rVV10 gives 1.68, 1.71, 1.55, 1.42 and 1.23.", "r²SCAN+rVV10": 1.55, "rev-vdW-DF2": 1.65, "PBE0-D3(BJ)": 1.49, "r²SCAN": 1.6}, {"member": "amorphous MgSiO₃", "note": "In 5 of 5 cells, r²SCAN+rVV10 gives 0.99, 0.76, 1.10, 1.12 and 0.77.", "r²SCAN+rVV10": 0.99, "rev-vdW-DF2": 1.06, "PBE0-D3(BJ)": 1.0}, {"member": "amorphous Na₂Si₂O₅", "note": "In 5 of 5 cells, r²SCAN+rVV10 gives 0.63, 0.34, 0.66, 0.41 and 0.58.", "PBE0-D3(BJ)": 0.57, "r²SCAN": 0.63}, {"member": "amorphous Nb₂O₅", "note": "In 5 of 5 cells, r²SCAN+rVV10 gives 0.72, 0.57, 0.33, 0.53 and 0.16."}, {"member": "amorphous Sc₂O₃", "note": "In 5 of 5 cells, r²SCAN+rVV10 gives 1.69, 1.36, 1.68, 1.85 and 1.71. Doubts: a lower path may have been missed.", "r²SCAN+rVV10": 1.69, "rev-vdW-DF2": 1.75, "PBE0-D3(BJ)": 1.67, "r²SCAN": 1.74}, {"member": "amorphous SiBCN with 8% H", "note": "In 5 of 5 cells, r²SCAN+rVV10 gives 0.24, 0.10, 0.45, 0.86 and 0.26.", "r²SCAN+rVV10": 0.26, "rev-vdW-DF2": 0.31, "PBE0-D3(BJ)": 0.22, "r²SCAN": 0.31}, {"member": "amorphous SiOCN with 11% H", "note": "In 5 of 5 cells, r²SCAN+rVV10 gives 0.05, 0.22, 0.29, 0.02 and 0.62.", "r²SCAN+rVV10": 0.22, "rev-vdW-DF2": 0.26, "PBE0-D3(BJ)": 0.17, "r²SCAN": 0.26}, {"member": "amorphous SiO₂", "note": "In 5 of 5 cells, r²SCAN+rVV10 gives 0.19, 0.19, 0.14, 0.01 and 0.18.", "r²SCAN+rVV10": 0.18, "rev-vdW-DF2": 0.22, "PBE0-D3(BJ)": 0.17, "r²SCAN": 0.23}, {"member": "amorphous SiO₂ of low density", "note": "In 5 of 5 cells, r²SCAN+rVV10 gives -0.02, -0.02, 0.00, 0.11 and -0.01. Doubts: a relaxation failed.", "r²SCAN+rVV10": -0.01, "rev-vdW-DF2": -0.02, "PBE0-D3(BJ)": -0.02, "r²SCAN": 0.02}, {"member": "amorphous SiO₂ of ordinary density, built by bond switching", "note": "In 5 of 5 cells, r²SCAN+rVV10 gives 0.03, 0.20, 0.09, 0.08 and 0.26.", "r²SCAN+rVV10": 0.09, "rev-vdW-DF2": 0.12, "PBE0-D3(BJ)": 0.1, "r²SCAN": 0.14}, {"member": "amorphous SiO₂ with one OH group to six Si", "note": "In 5 of 5 cells, r²SCAN+rVV10 gives 0.28, 0.05, 0.27, 0.16 and 0.22.", "r²SCAN+rVV10": 0.22, "rev-vdW-DF2": 0.27, "PBE0-D3(BJ)": 0.22, "r²SCAN": 0.27}, {"member": "amorphous SiOₓ with x = 1.5", "note": "In 5 of 5 cells, r²SCAN+rVV10 gives 0.31, 0.17, 0.17, 0.48 and 0.04.", "r²SCAN+rVV10": 0.17, "rev-vdW-DF2": 0.21, "PBE0-D3(BJ)": 0.18, "r²SCAN": 0.22}, {"member": "amorphous SiOₓ with x = 1.75", "note": "In 5 of 5 cells, r²SCAN+rVV10 gives 0.25, 0.07, 0.37, 0.06 and 0.22. Doubts: a relaxation is unfinished.", "r²SCAN+rVV10": 0.22, "rev-vdW-DF2": 0.26, "PBE0-D3(BJ)": 0.22, "r²SCAN": 0.27}, {"member": "amorphous Si₂N₂O", "note": "In 5 of 5 cells, r²SCAN+rVV10 gives 1.17, 0.89, 1.55, 0.93 and 0.73.", "r²SCAN+rVV10": 0.93, "rev-vdW-DF2": 0.99, "PBE0-D3(BJ)": 0.88}, {"member": "amorphous Si₃N₄", "note": "In 5 of 5 cells, r²SCAN+rVV10 gives 1.50, 2.34, 2.21, 2.18 and 2.49.", "r²SCAN+rVV10": 2.21, "rev-vdW-DF2": 2.25, "PBE0-D3(BJ)": 2.12, "r²SCAN": 2.25}, {"member": "amorphous Si₄O₅N₂", "note": "In 5 of 5 cells, r²SCAN+rVV10 gives 0.37, 0.46, 0.33, 0.61 and 0.20.", "r²SCAN+rVV10": 0.37, "rev-vdW-DF2": 0.41, "PBE0-D3(BJ)": 0.38, "r²SCAN": 0.42}, {"member": "amorphous SnO₂", "note": "In 5 of 5 cells, r²SCAN+rVV10 gives 1.51, 1.81, 1.07, 1.78 and 1.67.", "r²SCAN+rVV10": 1.67, "rev-vdW-DF2": 1.66, "PBE0-D3(BJ)": 1.72, "r²SCAN": 1.75}, {"member": "amorphous Ta₂O₅", "note": "In 5 of 5 cells, r²SCAN+rVV10 gives 0.81, 1.10, 0.74, 0.31 and 0.98. Doubts: a cell's value is only a lower bound.", "r²SCAN+rVV10": 0.81, "rev-vdW-DF2": 0.9, "PBE0-D3(BJ)": 0.77, "r²SCAN": 0.87}, {"member": "amorphous Ta₃N₅", "note": "In 5 of 5 cells, r²SCAN+rVV10 gives 1.74, 1.77, 1.90, 1.95 and 1.59. Doubts: the film settled round the gas.", "r²SCAN+rVV10": 1.77, "rev-vdW-DF2": 1.86, "PBE0-D3(BJ)": 1.71, "r²SCAN": 1.81}, {"member": "amorphous TiO₂", "note": "Doubts: a relaxation failed; a cell's highest top wasn't reached.", "rev-vdW-DF2": 1.33, "r²SCAN": 1.33}, {"member": "amorphous TiSi₂O₆", "note": "In 5 of 5 cells, r²SCAN+rVV10 gives 0.26, 0.25, 0.25, 0.27 and 0.22. Doubts: the film settled round the gas.", "r²SCAN+rVV10": 0.25, "rev-vdW-DF2": 0.32, "PBE0-D3(BJ)": 0.25, "r²SCAN": 0.3}, {"member": "amorphous WO₃", "note": "In 3 of 3 cells, r²SCAN+rVV10 gives -0.01, -0.01 and -0.01. Doubts: the film settled round the gas; a cell's value is only a lower bound; a lower path may have been missed.", "r²SCAN+rVV10": -0.01, "rev-vdW-DF2": -0.02, "PBE0-D3(BJ)": -0.02, "r²SCAN": 0.0}, {"member": "amorphous Y₂O₃", "note": "Doubts: the film settled round the gas.", "r²SCAN+rVV10": 1.4, "rev-vdW-DF2": 1.48, "PBE0-D3(BJ)": 1.37, "r²SCAN": 1.46}, {"member": "amorphous Y₂Si₂O₇", "note": "In 5 of 5 cells, r²SCAN+rVV10 gives 1.32, 0.96, 1.37, 1.22 and 0.82.", "r²SCAN+rVV10": 1.22, "rev-vdW-DF2": 1.32}, {"member": "amorphous ZrO₂", "note": "In 5 of 5 cells, r²SCAN+rVV10 gives 1.77, 1.93, 2.30, 2.26 and 1.55.", "r²SCAN+rVV10": 1.93, "rev-vdW-DF2": 1.87, "PBE0-D3(BJ)": 2.16, "r²SCAN": 2.02}, {"member": "amorphous ZrSiO₄", "r²SCAN+rVV10": 0.69, "rev-vdW-DF2": 0.77, "PBE0-D3(BJ)": 0.68, "r²SCAN": 0.74}, {"member": "amorphous Zr₂Al₂O₇", "note": "In 5 of 5 cells, r²SCAN+rVV10 gives 1.94, 2.03, 2.09, 1.95 and 1.88.", "r²SCAN+rVV10": 1.95, "rev-vdW-DF2": 2.0, "PBE0-D3(BJ)": 1.94, "r²SCAN": 2.01}, {"member": "amorphous silicon oxycarbide with 9% C and no H", "note": "In 5 of 5 cells, r²SCAN+rVV10 gives 0.67, -0.02, 0.06, 0.14 and 0.12.", "r²SCAN+rVV10": 0.12, "rev-vdW-DF2": 0.15, "PBE0-D3(BJ)": 0.1, "r²SCAN": 0.16}, {"member": "amorphous sp²-bonded BN", "rev-vdW-DF2": 0.92}, {"member": "borophosphosilicate glass with three B and two P to 14 Si", "note": "In 5 of 5 cells, r²SCAN+rVV10 gives 0.17, 0.34, 0.33, 0.14 and 0.11.", "r²SCAN+rVV10": 0.17, "rev-vdW-DF2": 0.21, "PBE0-D3(BJ)": 0.18, "r²SCAN": 0.22}, {"member": "borosilicate glass with four B to 15 Si", "note": "In 5 of 5 cells, r²SCAN+rVV10 gives 0.07, 0.20, 0.27, 0.19 and 0.35.", "r²SCAN+rVV10": 0.2, "rev-vdW-DF2": 0.27, "PBE0-D3(BJ)": 0.2, "r²SCAN": 0.25}, {"member": "densified amorphous SiO₂", "note": "In 5 of 5 cells, r²SCAN+rVV10 gives 0.69, 0.31, 0.49, 0.51 and 0.47.", "r²SCAN+rVV10": 0.49, "PBE0-D3(BJ)": 0.49, "r²SCAN": 0.54}, {"member": "fluorosilicate glass (SiOF) with 7% F", "note": "In 5 of 5 cells, r²SCAN+rVV10 gives 0.17, 0.14, 0.27, 0.07 and 0.03.", "r²SCAN+rVV10": 0.14, "rev-vdW-DF2": 0.16, "PBE0-D3(BJ)": 0.16, "r²SCAN": 0.19}, {"member": "hydrogenated amorphous carbon (a-C:H) with 36% H", "note": "In 5 of 5 cells, r²SCAN+rVV10 gives 0.46, 0.24, 0.53, 0.50 and 0.47.", "r²SCAN+rVV10": 0.47, "PBE0-D3(BJ)": 0.42, "r²SCAN": 0.52}, {"member": "hydrogenated amorphous silicon carbide (SiC:H) with 42% H", "note": "In 5 of 5 cells, r²SCAN+rVV10 gives 0.61, 0.63, 0.28, 0.58 and 0.33."}, {"member": "hydrogenated amorphous silicon carbonitride (SiCN:H) with 21% H", "r²SCAN+rVV10": 0.63, "rev-vdW-DF2": 0.69, "PBE0-D3(BJ)": 0.56}, {"member": "hydrogenated amorphous silicon carbonitride (SiCN:H) with 39% H", "note": "In 5 of 5 cells, r²SCAN+rVV10 gives 0.05, 0.14, 0.12, 0.09 and 0.42.", "r²SCAN+rVV10": 0.12, "rev-vdW-DF2": 0.13, "PBE0-D3(BJ)": 0.09, "r²SCAN": 0.16}, {"member": "hydrogenated amorphous silicon nitride (SiN:H) with 20% H", "r²SCAN+rVV10": 0.69, "PBE0-D3(BJ)": 0.65, "r²SCAN": 0.74}, {"member": "organosilicate glass (SiCOH) with CH₂ as a quarter of its bridges", "note": "In 5 of 5 cells, r²SCAN+rVV10 gives 0.20, 0.19, 0.07, 0.08 and 0.34.", "r²SCAN+rVV10": 0.19, "rev-vdW-DF2": 0.23, "PBE0-D3(BJ)": 0.19, "r²SCAN": 0.24}, {"member": "organosilicate glass (SiCOH) with one methyl group to each Si", "note": "In 5 of 5 cells, r²SCAN+rVV10 gives 0.09, 0.24, 0.18, 0.07 and 0.19.", "r²SCAN+rVV10": 0.18, "rev-vdW-DF2": 0.2, "PBE0-D3(BJ)": 0.19, "r²SCAN": 0.23}, {"member": "organosilicate glass (SiCOH) with one methyl group to three Si", "note": "In 5 of 5 cells, r²SCAN+rVV10 gives 0.06, 0.04, 0.22, 0.11 and 0.17. Doubts: a relaxation failed.", "r²SCAN+rVV10": 0.11, "rev-vdW-DF2": 0.14, "PBE0-D3(BJ)": 0.11, "r²SCAN": 0.15}, {"member": "organosilicate glass (SiCOH) with two methyl groups to three Si", "note": "In 5 of 5 cells, r²SCAN+rVV10 gives 0.18, 0.06, 0.08, 0.03 and 0.15. Doubts: a lower path may have been missed; a relaxation failed; a cell's highest top wasn't reached.", "r²SCAN+rVV10": 0.08, "rev-vdW-DF2": 0.11, "PBE0-D3(BJ)": 0.06, "r²SCAN": 0.12}, {"member": "phosphosilicate glass with one P to eight Si", "note": "In 5 of 5 cells, r²SCAN+rVV10 gives 0.29, 0.20, 0.27, 0.20 and 0.17.", "r²SCAN+rVV10": 0.2, "rev-vdW-DF2": 0.26, "PBE0-D3(BJ)": 0.18, "r²SCAN": 0.25}, {"member": "porous organosilicate glass (SiCOH) with two methyl groups to three Si", "note": "In 5 of 5 cells, r²SCAN+rVV10 gives -0.01, -0.01, -0.01, -0.01 and -0.02.", "r²SCAN+rVV10": -0.01, "rev-vdW-DF2": -0.02, "PBE0-D3(BJ)": -0.02, "r²SCAN": 0.0}, {"member": "silicon-rich hydrogenated amorphous silicon nitride (SiN:H) with 13% H", "rev-vdW-DF2": 1.3, "PBE0-D3(BJ)": 1.2, "r²SCAN": 1.33}]}, {"quantity": "the barrier to diffusion, which is the highest energy on the lowest endless path minus the lowest site's, in eV", "methods_and_checks": ["Plane-wave PAW DFT in VASP 6.6.1, at Γ, as medians over up to five periodic amorphous cells of about 100 to 150 atoms, each with one whole, neutral molecule or atom of the gas. The cells were quenched by a learned potential, or built by bond switching with an assumed chemistry, and then relaxed by DFT. A learned potential proposed the sites and paths, with N₂ standing in for O₂ and NO, and r²SCAN+rVV10 converged those that decide. The other methods are single points at its structures, and r²SCAN alone lacks long-range dispersion. There is no zero-point or thermal term. Only the whole gas is followed. One that reacts with a film may be held more tightly, or pass through in another form, which these values leave out. r²SCAN+rVV10's medians, with zero-point energy, were compared with measurements by marks that were set beforehand. Plain, melt-quenched amorphous SiO₂ passes, against silica glass. For He, Ne, H₂, O₂, Ar and N₂ the barriers to diffusion are off by 0.11 eV (14%) on average, and the permeabilities, at 200 to 1,000 °C, by a factor of 5. With Kr too, the permeabilities' activation energies are off by 0.16 eV (19%). Ar's barriers are too high, and O₂'s and N₂'s too low. SiO₂ of ordinary density that was built by bond switching is too open: its permeabilities are about 30 times too high, and their activation energies just miss their mark of 25%. A looser set of four barriers to diffusion, whose real films may differ from these cells, is off by 44%, and misses its mark of 35%. He's in amorphous ZrSiO₄ is within 1%, and water's is too low by under 10% in SiO₂ and by about a quarter in porous SiCOH, but H₂'s in hydrogenated carbon is six times too high. Against membranes that probably have pores or defects, with no mark, the activation energies of He and H₂ in SiC:H are six to eight times too high, and in the most methylated SiCOH, He's is about 20% too high and CO₂'s a third of the measured one. So a deposited film may pass a gas far more easily than these cells do. No other member was checked."], "members": [{"member": "amorphous AlN", "note": "In 5 of 5 cells, r²SCAN+rVV10 gives 1.59, 2.41, 2.25, 1.86 and 1.78. Doubts: the film settled round the gas.", "r²SCAN+rVV10": 1.86, "rev-vdW-DF2": 1.88, "PBE0-D3(BJ)": 1.82, "r²SCAN": 1.84}, {"member": "amorphous Al₂O₃", "r²SCAN+rVV10": 1.4, "rev-vdW-DF2": 1.44, "PBE0-D3(BJ)": 1.35}, {"member": "amorphous Al₂SiO₅", "note": "In 5 of 5 cells, r²SCAN+rVV10 gives 0.88, 0.96, 0.88, 0.68 and 1.02. Doubts: the film settled round the gas.", "r²SCAN+rVV10": 0.88, "rev-vdW-DF2": 0.97, "PBE0-D3(BJ)": 0.88, "r²SCAN": 0.89}, {"member": "amorphous Al₃O₃N", "note": "In 5 of 5 cells, r²SCAN+rVV10 gives 1.86, 0.99, 1.55, 1.59 and 1.64.", "r²SCAN+rVV10": 1.59, "rev-vdW-DF2": 1.58, "PBE0-D3(BJ)": 1.54, "r²SCAN": 1.58}, {"member": "amorphous As₂Se₃", "note": "In 5 of 5 cells, r²SCAN+rVV10 gives 0.48, 0.53, 0.44, 0.43 and 0.34. Doubts: a lower path may have been missed.", "r²SCAN+rVV10": 0.44, "rev-vdW-DF2": 0.45, "PBE0-D3(BJ)": 0.42, "r²SCAN": 0.44}, {"member": "amorphous CaMgSi₂O₆", "note": "In 5 of 5 cells, r²SCAN+rVV10 gives 0.80, 0.96, 0.62, 0.81 and 0.91. Doubts: a relaxation failed; a cell's highest top wasn't reached.", "r²SCAN+rVV10": 0.81, "rev-vdW-DF2": 0.85, "PBE0-D3(BJ)": 0.82, "r²SCAN": 0.81}, {"member": "amorphous Ga₂O₃", "note": "In 5 of 5 cells, r²SCAN+rVV10 gives 1.56, 1.31, 1.14, 1.70 and 1.00.", "r²SCAN+rVV10": 1.31, "rev-vdW-DF2": 1.26, "PBE0-D3(BJ)": 1.38, "r²SCAN": 1.32}, {"member": "amorphous GeO₂", "note": "In 5 of 5 cells, r²SCAN+rVV10 gives 0.19, 0.15, 0.45, 0.21 and 0.47.", "r²SCAN+rVV10": 0.21, "rev-vdW-DF2": 0.28, "PBE0-D3(BJ)": 0.24, "r²SCAN": 0.22}, {"member": "amorphous GeSe", "note": "In 5 of 5 cells, r²SCAN+rVV10 gives 0.32, 0.67, 0.59, 0.51 and 0.58.", "PBE0-D3(BJ)": 0.57}, {"member": "amorphous GeSe₂", "note": "In 5 of 5 cells, r²SCAN+rVV10 gives 0.42, 0.31, 0.26, 0.35 and 0.22.", "r²SCAN+rVV10": 0.31, "rev-vdW-DF2": 0.36, "PBE0-D3(BJ)": 0.29, "r²SCAN": 0.31}, {"member": "amorphous GeS₂", "note": "In 5 of 5 cells, r²SCAN+rVV10 gives 0.29, 0.29, 0.21, 0.36 and 0.17. Doubts: a lower path may have been missed.", "r²SCAN+rVV10": 0.29, "rev-vdW-DF2": 0.29, "PBE0-D3(BJ)": 0.27, "r²SCAN": 0.28}, {"member": "amorphous HfAl₂O₅", "note": "In 5 of 5 cells, r²SCAN+rVV10 gives 0.77, 1.40, 1.85, 1.32 and 1.08.", "r²SCAN+rVV10": 1.32, "rev-vdW-DF2": 1.35, "PBE0-D3(BJ)": 1.29, "r²SCAN": 1.32}, {"member": "amorphous HfO₂", "r²SCAN+rVV10": 1.59, "rev-vdW-DF2": 1.57, "PBE0-D3(BJ)": 1.58, "r²SCAN": 1.59}, {"member": "amorphous HfSiO₄", "note": "In 5 of 5 cells, r²SCAN+rVV10 gives 0.52, 0.50, 0.76, 0.28 and 0.34.", "r²SCAN+rVV10": 0.5}, {"member": "amorphous Hf₂Si₂O₅N₂", "note": "In 5 of 5 cells, r²SCAN+rVV10 gives 1.58, 1.41, 0.55, 0.86 and 0.63. Doubts: a relaxation is unfinished.", "r²SCAN+rVV10": 0.86, "rev-vdW-DF2": 0.92, "PBE0-D3(BJ)": 0.83, "r²SCAN": 0.86}, {"member": "amorphous InGaZnO₄", "note": "Doubts: a relaxation failed.", "r²SCAN+rVV10": 1.34, "rev-vdW-DF2": 1.58, "PBE0-D3(BJ)": 1.18, "r²SCAN": 1.32}, {"member": "amorphous In₂O₃", "note": "In 5 of 5 cells, r²SCAN+rVV10 gives 1.42, 1.53, 1.33, 1.73 and 1.20. Doubts: a lower path may have been missed.", "r²SCAN+rVV10": 1.42, "rev-vdW-DF2": 1.4, "PBE0-D3(BJ)": 1.5, "r²SCAN": 1.43}, {"member": "amorphous LaAlO₃", "note": "Doubts: a relaxation failed.", "r²SCAN+rVV10": 0.99, "rev-vdW-DF2": 0.95, "r²SCAN": 0.99}, {"member": "amorphous La₂Hf₂O₇", "note": "Doubts: a relaxation failed.", "r²SCAN+rVV10": 1.26, "PBE0-D3(BJ)": 1.23, "r²SCAN": 1.25}, {"member": "amorphous La₂O₃", "note": "Doubts: the film settled round the gas; a relaxation is unfinished."}, {"member": "amorphous La₂Si₂O₇", "r²SCAN+rVV10": 0.92, "rev-vdW-DF2": 0.92, "PBE0-D3(BJ)": 0.93, "r²SCAN": 0.92}, {"member": "amorphous MgAl₂O₄", "r²SCAN+rVV10": 1.29, "rev-vdW-DF2": 1.33, "PBE0-D3(BJ)": 1.23}, {"member": "amorphous MgSiO₃", "r²SCAN+rVV10": 0.96, "rev-vdW-DF2": 1.0, "PBE0-D3(BJ)": 0.96, "r²SCAN": 0.97}, {"member": "amorphous Na₂Si₂O₅", "note": "In 5 of 5 cells, r²SCAN+rVV10 gives 0.61, 0.36, 0.68, 0.44 and 0.61.", "rev-vdW-DF2": 0.68}, {"member": "amorphous Nb₂O₅", "note": "In 5 of 5 cells, r²SCAN+rVV10 gives 0.76, 0.57, 0.36, 0.57 and 0.22.", "r²SCAN+rVV10": 0.57, "PBE0-D3(BJ)": 0.56}, {"member": "amorphous Sc₂O₃", "note": "In 5 of 5 cells, r²SCAN+rVV10 gives 1.07, 0.90, 1.44, 1.60 and 1.18. Doubts: a lower path may have been missed.", "r²SCAN+rVV10": 1.18}, {"member": "amorphous SiBCN with 8% H", "note": "In 5 of 5 cells, r²SCAN+rVV10 gives 0.29, 0.15, 0.49, 0.91 and 0.30.", "r²SCAN+rVV10": 0.3, "rev-vdW-DF2": 0.37, "PBE0-D3(BJ)": 0.27, "r²SCAN": 0.31}, {"member": "amorphous SiOCN with 11% H", "note": "In 5 of 5 cells, r²SCAN+rVV10 gives 0.09, 0.26, 0.33, 0.06 and 0.66.", "r²SCAN+rVV10": 0.26, "rev-vdW-DF2": 0.32, "PBE0-D3(BJ)": 0.23, "r²SCAN": 0.26}, {"member": "amorphous SiO₂", "note": "In 5 of 5 cells, r²SCAN+rVV10 gives 0.23, 0.23, 0.19, 0.05 and 0.22.", "r²SCAN+rVV10": 0.22, "rev-vdW-DF2": 0.27, "PBE0-D3(BJ)": 0.22, "r²SCAN": 0.23}, {"member": "amorphous SiO₂ of low density", "note": "In 5 of 5 cells, r²SCAN+rVV10 gives 0.02, 0.01, 0.04, 0.15 and 0.03. Doubts: a relaxation failed.", "r²SCAN+rVV10": 0.03, "rev-vdW-DF2": 0.03, "PBE0-D3(BJ)": 0.03, "r²SCAN": 0.02}, {"member": "amorphous SiO₂ of ordinary density, built by bond switching", "note": "In 5 of 5 cells, r²SCAN+rVV10 gives 0.08, 0.24, 0.12, 0.13 and 0.31.", "r²SCAN+rVV10": 0.13, "rev-vdW-DF2": 0.17, "PBE0-D3(BJ)": 0.14, "r²SCAN": 0.14}, {"member": "amorphous SiO₂ with one OH group to six Si", "note": "In 5 of 5 cells, r²SCAN+rVV10 gives 0.32, 0.10, 0.32, 0.20 and 0.27.", "r²SCAN+rVV10": 0.27, "rev-vdW-DF2": 0.32, "PBE0-D3(BJ)": 0.28, "r²SCAN": 0.28}, {"member": "amorphous SiOₓ with x = 1.5", "note": "In 5 of 5 cells, r²SCAN+rVV10 gives 0.35, 0.22, 0.22, 0.53 and 0.08.", "r²SCAN+rVV10": 0.22, "rev-vdW-DF2": 0.27, "PBE0-D3(BJ)": 0.23, "r²SCAN": 0.22}, {"member": "amorphous SiOₓ with x = 1.75", "note": "In 5 of 5 cells, r²SCAN+rVV10 gives 0.30, 0.12, 0.41, 0.10 and 0.26. Doubts: a relaxation is unfinished.", "r²SCAN+rVV10": 0.26, "rev-vdW-DF2": 0.32, "PBE0-D3(BJ)": 0.26, "r²SCAN": 0.27}, {"member": "amorphous Si₂N₂O", "note": "In 5 of 5 cells, r²SCAN+rVV10 gives 1.20, 0.87, 1.55, 0.85 and 0.79.", "r²SCAN+rVV10": 0.87, "rev-vdW-DF2": 0.89, "PBE0-D3(BJ)": 0.86, "r²SCAN": 0.87}, {"member": "amorphous Si₃N₄", "note": "In 5 of 5 cells, r²SCAN+rVV10 gives 1.44, 2.06, 2.10, 2.11 and 2.31.", "r²SCAN+rVV10": 2.1, "rev-vdW-DF2": 2.11, "PBE0-D3(BJ)": 2.0, "r²SCAN": 2.08}, {"member": "amorphous Si₄O₅N₂", "note": "In 5 of 5 cells, r²SCAN+rVV10 gives 0.41, 0.50, 0.37, 0.64 and 0.23.", "r²SCAN+rVV10": 0.41, "rev-vdW-DF2": 0.47, "PBE0-D3(BJ)": 0.43, "r²SCAN": 0.42}, {"member": "amorphous SnO₂", "r²SCAN+rVV10": 1.38, "rev-vdW-DF2": 1.43, "PBE0-D3(BJ)": 1.32, "r²SCAN": 1.37}, {"member": "amorphous Ta₂O₅", "note": "Doubts: a cell's value is only a lower bound.", "r²SCAN+rVV10": 0.83, "rev-vdW-DF2": 0.91, "PBE0-D3(BJ)": 0.78, "r²SCAN": 0.82}, {"member": "amorphous Ta₃N₅", "note": "In 5 of 5 cells, r²SCAN+rVV10 gives 1.52, 1.65, 1.64, 1.64 and 1.60. Doubts: the film settled round the gas.", "r²SCAN+rVV10": 1.64, "rev-vdW-DF2": 1.63, "PBE0-D3(BJ)": 1.52, "r²SCAN": 1.62}, {"member": "amorphous TiO₂", "note": "Doubts: a relaxation failed; a cell's highest top wasn't reached.", "r²SCAN+rVV10": 1.13, "r²SCAN": 1.13}, {"member": "amorphous TiSi₂O₆", "note": "In 5 of 5 cells, r²SCAN+rVV10 gives 0.31, 0.30, 0.29, 0.31 and 0.26. Doubts: the film settled round the gas.", "r²SCAN+rVV10": 0.3, "rev-vdW-DF2": 0.37, "PBE0-D3(BJ)": 0.3, "r²SCAN": 0.3}, {"member": "amorphous WO₃", "note": "In 3 of 3 cells, r²SCAN+rVV10 gives 0.02, 0.00 and 0.01. Doubts: the film settled round the gas; a cell's value is only a lower bound; a lower path may have been missed.", "r²SCAN+rVV10": 0.01, "rev-vdW-DF2": 0.02, "PBE0-D3(BJ)": 0.02, "r²SCAN": 0.01}, {"member": "amorphous Y₂O₃", "note": "Doubts: the film settled round the gas.", "r²SCAN+rVV10": 1.13, "r²SCAN": 1.13}, {"member": "amorphous Y₂Si₂O₇", "note": "In 5 of 5 cells, r²SCAN+rVV10 gives 1.30, 0.92, 1.34, 1.18 and 0.77.", "r²SCAN+rVV10": 1.18, "rev-vdW-DF2": 1.25, "PBE0-D3(BJ)": 1.07, "r²SCAN": 1.17}, {"member": "amorphous ZrO₂", "note": "In 5 of 5 cells, r²SCAN+rVV10 gives 1.44, 1.74, 2.12, 2.11 and 1.40.", "r²SCAN+rVV10": 1.74, "rev-vdW-DF2": 1.65, "PBE0-D3(BJ)": 1.98, "r²SCAN": 1.76}, {"member": "amorphous ZrSiO₄", "note": "In 5 of 5 cells, r²SCAN+rVV10 gives 0.69, 0.94, 0.98, 0.68 and 0.45.", "r²SCAN+rVV10": 0.69, "rev-vdW-DF2": 0.75}, {"member": "amorphous Zr₂Al₂O₇", "note": "In 5 of 5 cells, r²SCAN+rVV10 gives 1.45, 1.55, 1.98, 1.79 and 1.68.", "r²SCAN+rVV10": 1.68, "rev-vdW-DF2": 1.74, "PBE0-D3(BJ)": 1.58, "r²SCAN": 1.66}, {"member": "amorphous silicon oxycarbide with 9% C and no H", "note": "In 5 of 5 cells, r²SCAN+rVV10 gives 0.72, 0.02, 0.11, 0.17 and 0.16.", "r²SCAN+rVV10": 0.16, "rev-vdW-DF2": 0.21, "PBE0-D3(BJ)": 0.15, "r²SCAN": 0.16}, {"member": "amorphous sp²-bonded BN", "rev-vdW-DF2": 0.99, "PBE0-D3(BJ)": 1.07}, {"member": "borophosphosilicate glass with three B and two P to 14 Si", "note": "In 5 of 5 cells, r²SCAN+rVV10 gives 0.21, 0.38, 0.38, 0.19 and 0.16.", "r²SCAN+rVV10": 0.21, "rev-vdW-DF2": 0.26, "PBE0-D3(BJ)": 0.23, "r²SCAN": 0.22}, {"member": "borosilicate glass with four B to 15 Si", "note": "In 5 of 5 cells, r²SCAN+rVV10 gives 0.11, 0.24, 0.30, 0.24 and 0.40.", "r²SCAN+rVV10": 0.24, "rev-vdW-DF2": 0.3, "PBE0-D3(BJ)": 0.26, "r²SCAN": 0.26}, {"member": "densified amorphous SiO₂", "note": "In 5 of 5 cells, r²SCAN+rVV10 gives 0.69, 0.36, 0.52, 0.55 and 0.50.", "r²SCAN+rVV10": 0.52, "rev-vdW-DF2": 0.57, "PBE0-D3(BJ)": 0.52, "r²SCAN": 0.52}, {"member": "fluorosilicate glass (SiOF) with 7% F", "note": "In 5 of 5 cells, r²SCAN+rVV10 gives 0.22, 0.19, 0.31, 0.11 and 0.07.", "r²SCAN+rVV10": 0.19, "rev-vdW-DF2": 0.22, "PBE0-D3(BJ)": 0.21, "r²SCAN": 0.2}, {"member": "hydrogenated amorphous carbon (a-C:H) with 36% H", "note": "In 5 of 5 cells, r²SCAN+rVV10 gives 0.48, 0.28, 0.56, 0.50 and 0.52.", "r²SCAN+rVV10": 0.5, "PBE0-D3(BJ)": 0.45, "r²SCAN": 0.5}, {"member": "hydrogenated amorphous silicon carbide (SiC:H) with 42% H", "note": "In 5 of 5 cells, r²SCAN+rVV10 gives 0.62, 0.60, 0.31, 0.62 and 0.34.", "r²SCAN+rVV10": 0.6, "PBE0-D3(BJ)": 0.54}, {"member": "hydrogenated amorphous silicon carbonitride (SiCN:H) with 21% H", "r²SCAN+rVV10": 0.65}, {"member": "hydrogenated amorphous silicon carbonitride (SiCN:H) with 39% H", "note": "In 5 of 5 cells, r²SCAN+rVV10 gives 0.08, 0.17, 0.15, 0.11 and 0.45.", "r²SCAN+rVV10": 0.15, "rev-vdW-DF2": 0.17, "PBE0-D3(BJ)": 0.13, "r²SCAN": 0.15}, {"member": "hydrogenated amorphous silicon nitride (SiN:H) with 20% H", "r²SCAN+rVV10": 0.63, "r²SCAN": 0.63}, {"member": "organosilicate glass (SiCOH) with CH₂ as a quarter of its bridges", "note": "In 5 of 5 cells, r²SCAN+rVV10 gives 0.23, 0.23, 0.10, 0.11 and 0.38.", "r²SCAN+rVV10": 0.23, "rev-vdW-DF2": 0.27, "PBE0-D3(BJ)": 0.24, "r²SCAN": 0.24}, {"member": "organosilicate glass (SiCOH) with one methyl group to each Si", "note": "In 5 of 5 cells, r²SCAN+rVV10 gives 0.13, 0.26, 0.21, 0.10 and 0.21.", "r²SCAN+rVV10": 0.21, "rev-vdW-DF2": 0.25, "PBE0-D3(BJ)": 0.23, "r²SCAN": 0.23}, {"member": "organosilicate glass (SiCOH) with one methyl group to three Si", "note": "In 5 of 5 cells, r²SCAN+rVV10 gives 0.09, 0.07, 0.25, 0.15 and 0.20. Doubts: a relaxation failed.", "r²SCAN+rVV10": 0.15, "rev-vdW-DF2": 0.19, "PBE0-D3(BJ)": 0.16, "r²SCAN": 0.15}, {"member": "organosilicate glass (SiCOH) with two methyl groups to three Si", "note": "In 5 of 5 cells, r²SCAN+rVV10 gives 0.21, 0.10, 0.12, 0.05 and 0.20. Doubts: a lower path may have been missed; a relaxation failed; a cell's highest top wasn't reached.", "r²SCAN+rVV10": 0.12, "rev-vdW-DF2": 0.16, "PBE0-D3(BJ)": 0.11, "r²SCAN": 0.12}, {"member": "phosphosilicate glass with one P to eight Si", "note": "In 5 of 5 cells, r²SCAN+rVV10 gives 0.34, 0.24, 0.32, 0.24 and 0.22.", "r²SCAN+rVV10": 0.24, "rev-vdW-DF2": 0.31, "PBE0-D3(BJ)": 0.23, "r²SCAN": 0.25}, {"member": "porous organosilicate glass (SiCOH) with two methyl groups to three Si", "note": "In 5 of 5 cells, r²SCAN+rVV10 gives 0.02, 0.02, 0.02, 0.02 and 0.01.", "r²SCAN+rVV10": 0.02, "rev-vdW-DF2": 0.02, "PBE0-D3(BJ)": 0.01, "r²SCAN": 0.0}, {"member": "silicon-rich hydrogenated amorphous silicon nitride (SiN:H) with 13% H", "PBE0-D3(BJ)": 1.17, "r²SCAN": 1.23}]}]}